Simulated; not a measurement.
{"formula": "Ag3CdCl8", "space_group": "C2/m", "property": "Bader charges", "method": {"name": "r²SCAN+rVV10, with Bader's analysis of the density", "program": "our DFT code", "known_error": "In our tests on over 100 crystals, our DFT code's and VASP's mean charges of an element differed by 0.01 e in the median, and by about 0.3 e at most, in perchlorates, where our DFT code's match a calculation with all the electrons."}, "notes": ["Sites are numbered by element in the order of the structure's list, and are given only where an element's atoms differ by 0.05 e or more.", "A Bader charge is not an oxidation state: in a salt it's usually smaller, and in an alloy it also counts how the atoms share the space.", "Our own script averages the atoms' charges, and gives any maximum of the density on a bond between two like atoms of a non-metal or metalloid to those atoms.", "Electrons between the atoms, as in an electride, count as an atom's unless the density has a maximum there.", "The remaining notes are on the crystal's structure and ground state.", "Without a U, r²SCAN+rVV10 can turn an insulating oxide or halide with moments into a metal.", "r²SCAN+rVV10 can give a metal moments that are too large, or that the real one lacks, and can choose the wrong order."], "values": {"mean_charges_e": {"Ag": 0.84, "Cd": 1.21, "Cl": -0.46}, "charges_of_unlike_sites_e": {"Cl1": -0.41, "Cl2": -0.44, "Cl3": -0.5}, "mean_basin_volumes_Å3": {"Ag": 17.0, "Cd": 15.8, "Cl": 27.5}}, "structure": {"cell": {"a": 12.857, "b": 7.275, "c": 6.889, "beta": 117.01}, "sites": [["Ag", "2a", 0, 0, 0], ["Ag", "4f", 0.25, 0.25, 0.5], ["Cd", "2b", 0, 0.5, 0], ["Cl", "4i", 0.2647, 0, 0.2726], ["Cl", "4i", 0.2602, 0, 0.7605], ["Cl", "8j", -0.0072, 0.2374, 0.2451]], "relaxed_in": "r²SCAN+rVV10", "starting_structure": "a calculated one from the Alexandria database"}, "ground_state": {"method": "r²SCAN+rVV10", "program": "our DFT code", "energy_above_hull_meV_per_atom": 18, "magnetic_order": "antiferromagnetic"}, "run_times": {"this_property": ["Our DFT code, r²SCAN+rVV10 single point with Bader charges (24 atoms, 192 k-points, spin-polarised): 2.0 min on 16 vCPUs (AMD EPYC)."]}}